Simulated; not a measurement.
{"formula": "ZnAs2", "space_group": "P2_1/c", "property": "point defect", "of": {"defect": "S on As's site", "site": ["As", "4e", 0.067, 0.7442, 0.8924]}, "method": {"name": "r²SCAN supercell at one k-point, searched from several starting structures in PBEsol, corrected for its size, and set against HSE06's band edges", "program": "VASP 6.6.1, with our DFT code for the band edges and the permittivity, and pydefect 0.10.1 for the correction", "known_error": "Twenty donors' levels were 0.15 eV from measured ones on average, but the seven deeper than 0.1 eV were 0.4 off and the worst 1.4; formation energies were 0.5 eV off for Schottky and Frenkel pairs, nearly all in halides, and a like calculation of neutral oxygen vacancies was 0.8 eV off."}, "notes": ["Only the nearest neighbours are listed, so longer bonds may be left out."], "values": {"host_band_gap_eV": 0.91, "stable_charges": [1, -1], "transition_levels": [{"charges": "+1/-1", "above_valence_band_eV": 0.67, "below_conduction_band_eV": 0.24}], "formation_energy_with_fermi_level_at_valence_band_top_eV": {"+1": 1.09, "-1": 2.43}, "formation_energy_with_fermi_level_in_mid_gap_eV": 1.55, "growth_for_these_energies": {"favours_the_defect": "most", "chemical_potentials_from_elements_at_0_K_eV": {"S": -1.29, "As": 0.0}, "in_equilibrium_with": ["elemental As", "solid ZnS from the Materials Project"]}}, "structure": {"cell": {"a": 9.274, "b": 7.69, "c": 8.015, "beta": 102.48}, "sites": [["Zn", "4e", 0.0817, 0.2493, 0.3946], ["Zn", "4e", 0.3888, 0.6002, 0.2232], ["As", "4e", 0.067, 0.7442, 0.8924], ["As", "4e", 0.2377, 0.5127, 0.4329], ["As", "4e", 0.2434, 0.5082, 0.9364], ["As", "4e", 0.3852, 0.5759, 0.7194]], "relaxed_in": "r²SCAN", "starting_structure": "a measured one from the Crystallography Open Database"}, "ground_state": {"method": "r²SCAN", "program": "our DFT code", "energy_above_hull_meV_per_atom": 0, "magnetic_order": "none"}, "notes_on_the_results": {"notes": ["Charges from +1 to −1 were calculated, in a supercell of 48 atoms whose images lie 10.9 Å apart. There, at one mean-value k-point, away from Γ, VASP relaxed twelve defect structures with PBEsol, and then, with r²SCAN, the best at each charge that the defect held. A relaxation stops, often at its first step in the second functional, once it is predicted to gain under 4 meV more in the first or 8 meV in the second, and that gain is counted. One that runs out of steps may have up to 50 meV left. The size correction (after Kumagai and Oba) uses a static permittivity of 11.2 to 12.5 by axis, from our DFT code's perturbation theory with r²SCAN. That functional gives this crystal a direct gap of only 0.52 eV, so the permittivity is a rough one, from a coarse k-mesh that avoids the points of high symmetry. Of three sites it is on the one that is lowest at a charge of +1, by 0.20 and 0.25 eV in PBEsol. Its other charges were started only there, and on another site its levels may differ. Of the four sites that As has, only three were calculated.", "Aligned by the mean electrostatic potential, HSE06's valence-band top lies 0.19 eV below r²SCAN's, and its conduction-band bottom 0.22 eV above r²SCAN's, whose gap is 0.51 eV with the supercell's settings. Unless it is said below, a deep level stays put while those edges move, so its depth changes by that edge's shift.", "The level (+1/−1) takes more than one electron at once (negative U), and there the charge 0 lies 0.23 eV higher by a hydrogen-like estimate.", "At a charge of +1, it has 2 As at 2.35 Å and 2 Zn at 2.44 Å, where As had 2 Zn at 2.41 Å and 2 As at 2.42 Å. At a charge of −1, it has 1 As at 2.29 Å and 2 Zn at 2.32 Å, where As had 2 Zn at 2.41 Å and 2 As at 2.42 Å, and one As atom has moved 1.2 Å away from the defect's site.", "The remaining notes are on the crystal's structure and ground state.", "At its size, the gap in r²SCAN is typically 20 to 40% too narrow, by our tests, and can be under half the real one."]}, "run_times": {"this_property": ["Our DFT code, r²SCAN single point (24 atoms, 3×3×3 k-mesh): 22 s on 4 vCPUs (AMD EPYC).", "Our DFT code, HSE06 single point with band energies (24 atoms, 30 k-points, bands at 2 k-points): 3.9 min on 32 vCPUs (AMD EPYC).", "Our DFT code, r²SCAN single point with band energies (24 atoms, 36 k-points, bands at 4 k-points): 10 s on 16 vCPUs (AMD EPYC).", "Our DFT code, r²SCAN DFPT permittivity and Born charges with their ground state (24 atoms, 18 k-points): 9.9 min on 16 vCPUs (AMD EPYC).", "Our DFT code, r²SCAN DFPT Γ-point phonons with their ground state (24 atoms, 18 k-points): 60 min on 16 vCPUs (AMD EPYC).", "pydefect, finite-size charge corrections, 11 runs: 2 to 3 s each on 4 vCPUs (AMD EPYC), summing to 25 s.", "Its runs, timed or not, include those on the perfect crystal, and any on an element, but not those behind its hull of competing phases."]}}